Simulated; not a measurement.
{"material": "amorphous SiO₂/largely crystalline HfO₂ with an oxide layer of 50% Ca and 50% Sn", "family": "dipole layers between amorphous silica and largely crystalline hafnia", "design": {"dopant": "Sn", "codopant": "Ca", "share": 50}, "added_cations_1e14_per_cm2": {"Ca": 3.63, "Sn": 3.63}, "method": "Learned potentials made this structure. NEP89 quenched the two films, and PET-MAD relaxed them, and then, with every mass set to 25 u, melted the middle of the stack at 5000 K, held it at 3200 K for 4.5 ps, cooled it to 1400 K in 9 ps and then to 100 K, and relaxed it. r²SCAN at 500 eV (PAW, Γ point, dipole correction) then relaxed it for up to 12 steps, towards 0.12 eV/Å. Atoms tagged 0 stayed where the potentials put them, and those tagged 2 moved as one body. The undoped stacks' and crystalline oxides' values were calculated beforehand in the DFT code, with the same PAW files. A threshold shift is the vacuum step of a blank, which is the same stack with a layer of HfO₂, less this stack's.", "check_against_measurements": "This method missed its check: for six elements, differences between mean shifts were 0.32 V off, where 0.25 was allowed and predicting no change gives 0.44. That supports a large change's direction, and not its size. The other quantities are unchecked. No measured shift was compared for Ca. No measured shift was compared for Sn.", "limits": "There is no silicon channel, gate metal or fixed charge, and the layer was put at the interface by hand. The potentials have no explicit long-range electrostatics. PET-MAD's energies favour large dipoles more than r²SCAN's do, so it probably exaggerates differences between layers. The slab's free faces can set its gap. The melt's height is fixed by an assumed volume for each oxide, which the added thickness mostly repeats.", "note": "This is one small glass. Its step scatters from glass to glass by 0.6 to 1.2 V, depending on the layer, so only the mean of many is a prediction. A state's shares are as the DFT code divides it among the atoms, and another division would give other shares.", "zero_of_the_shifts": "The blank only adds HfO₂ to HfO₂, which should shift nothing, yet its vacuum step lies 0.26 ± 0.05 V from that of the stack with no layer, for an unknown cause. So the zero of these shifts is unsure by about that much, and those from the blank were mostly more negative than the measured ones.", "threshold_shift_of_all_cells_V": {"mean": -0.522, "standard_error": 0.074, "cells": 123, "mean_from_the_stack_with_no_layer": -0.273}, "r2SCAN": {"vacuum_step_hafnia_less_silica_eV": -1.196, "slab_gap_eV": 2.333, "highest_filled_state_shares": {"O": 0.94, "Si": 0.0, "Hf": 0.04, "Ca": 0.01, "Sn": 0.0}, "lowest_empty_state_shares": {"O": 0.53, "Si": 0.04, "Hf": 0.02, "Ca": 0.0, "Sn": 0.4}, "threshold_shift_V": -0.143, "largest_force_left_eV_per_angstrom": 2.024, "dopants": {"Ca": {"effective_coordination_number": 5.47, "oxygen_bond_angstrom": 2.353, "share_of_its_oxygens_on_Si": 0.25, "share_of_its_oxygens_on_Hf": 0.7}, "Sn": {"effective_coordination_number": 4.7, "oxygen_bond_angstrom": 2.038, "share_of_its_oxygens_on_Si": 0.59, "share_of_its_oxygens_on_Hf": 0.35}}, "Si_O_Si_bridges": 42, "oxygens_on_one_Si": 12, "O_O_bonds": 0}, "structure_from_the_learned_potentials": {"cell_angstrom": [10.5, 10.5, 29.0], "elements": "O Si O O O O Si O O O Si O O O Si O O Si O Si O Si O O O Si O Si Si O Si Si O O O O Si O O O O O Si O O O O O Si Si Si Si O O O O O O O O Si O O Si Si Si O O Si O Si O Hf O O O Hf Hf Hf O O O Hf Hf O O O Hf Hf O O Hf O O O O Hf O O Hf Hf Hf O O O O O O Hf O Hf O O O O O Hf O Hf Hf O Hf O Hf O O O O O O Hf O Hf O O O O O Hf Hf O O O O Ca Sn O O O O O O Sn O Ca O Sn O Ca O O Ca Sn O", "tags": "10101111011001011011101010001011110111000010000100101010010000010110110022222221112212211212111112211222112221112121212121212121221122121211121111111111111111111111", "positions_angstrom": [[7.285, 6.03, 12.617], [9.276, 6.598, 8.826], [1.228, 10.406, 10.264], [2.996, 5.014, 5.109], [6.898, 2.457, 10.933], [7.849, 10.302, 13.68], [1.402, 5.879, 11.996], [9.729, 2.7, 14.231], [1.563, 6.036, 6.84], [0.992, 7.443, 11.916], [0.172, 0.936, 10.975], [9.256, 2.443, 7.394], [2.486, 1.594, 8.834], [7.296, 3.338, 13.305], [8.118, 1.306, 7.283], [10.011, 0.092, 12.211], [8.688, 8.259, 12.127], [5.619, 5.34, 8.38], [3.606, 0.631, 11.208], [2.753, 0.335, 9.864], [7.388, 2.412, 19.322], [3.418, 9.474, 7.364], [1.033, 2.306, 11.149], [8.483, 7.932, 8.308], [5.314, 1.662, 12.985], [4.455, 5.193, 5.812], [5.246, 6.572, 5.45], [1.819, 4.564, 6.177], [6.147, 2.867, 12.322], [4.248, 5.209, 7.47], [4.099, 0.616, 12.78], [1.324, 3.577, 10.16], [8.797, 4.859, 15.038], [0.709, 4.869, 10.938], [0.328, 7.123, 8.773], [9.774, 8.489, 15.046], [8.246, 3.381, 14.628], [2.951, 3.776, 10.095], [0.644, 3.569, 8.681], [4.739, 2.2, 7.526], [10.146, 8.079, 6.399], [4.772, 8.794, 6.788], [6.159, 6.307, 13.819], [6.522, 4.073, 7.861], [7.016, 1.912, 6.249], [3.622, 9.763, 8.966], [6.17, 6.789, 7.908], [7.606, 10.432, 11.058], [5.922, 2.996, 6.77], [5.887, 7.631, 6.535], [7.784, 1.309, 10.233], [8.675, 8.676, 6.882], [6.417, 7.822, 10.869], [8.685, 10.321, 6.931], [9.4, 1.499, 10.133], [0.257, 4.085, 6.074], [2.465, 3.141, 6.698], [0.834, 5.601, 13.538], [2.119, 8.528, 7.217], [7.323, 1.287, 8.698], [10.026, 3.853, 7.527], [3.101, 0.407, 6.63], [5.366, 3.873, 5.51], [8.525, 9.866, 12.281], [0.922, 7.451, 7.279], [7.711, 7.089, 11.446], [8.623, 6.332, 10.293], [9.201, 5.213, 7.928], [4.009, 4.673, 10.934], [5.083, 5.355, 9.901], [3.167, 1.871, 7.378], [7.318, 8.254, 6.045], [9.914, 2.402, 22.361], [8.56, 9.406, 23.822], [3.309, 5.902, 23.831], [8.559, 5.902, 23.823], [9.927, 5.901, 22.354], [7.258, 4.149, 23.46], [9.927, 9.403, 22.352], [9.845, 5.867, 20.225], [4.629, 9.33, 20.323], [7.086, 7.617, 17.852], [2.013, 7.652, 23.461], [7.264, 7.652, 23.452], [2.164, 1.722, 18.79], [8.501, 0.666, 21.871], [6.11, 2.404, 23.889], [4.051, 4.481, 15.811], [8.198, 7.64, 19.548], [3.251, 4.144, 21.88], [1.843, 7.349, 18.33], [2.005, 0.654, 23.468], [2.354, 3.645, 14.948], [9.63, 9.432, 20.246], [7.292, 5.802, 19.756], [9.635, 7.51, 18.157], [5.916, 9.254, 17.788], [0.857, 2.402, 23.891], [5.78, 4.15, 22.076], [2.533, 1.443, 15.701], [3.546, 0.577, 19.7], [4.675, 5.902, 22.359], [0.531, 4.15, 22.078], [6.119, 5.907, 23.881], [0.734, 2.386, 16.415], [9.846, 2.4, 20.261], [3.264, 7.654, 21.877], [5.779, 0.656, 22.076], [4.663, 2.404, 22.368], [2.178, 9.565, 19.778], [3.286, 7.863, 19.735], [7.075, 10.154, 16.306], [6.12, 9.401, 23.882], [4.893, 0.479, 18.249], [5.79, 7.654, 22.065], [9.691, 0.824, 18.104], [7.258, 0.655, 23.46], [3.288, 6.219, 16.087], [4.674, 9.404, 22.36], [3.058, 8.2, 16.301], [3.301, 2.405, 23.849], [0.407, 2.534, 18.435], [8.502, 4.143, 21.872], [8.339, 4.176, 19.782], [0.868, 5.906, 23.885], [7.24, 9.653, 19.35], [3.308, 9.405, 23.833], [4.389, 2.446, 20.267], [0.531, 0.656, 22.077], [3.25, 0.666, 21.882], [3.561, 4.137, 19.524], [4.286, 8.086, 18.044], [2.006, 4.149, 23.467], [8.551, 2.404, 23.84], [4.107, 5.932, 20.203], [0.542, 7.653, 22.068], [4.236, 2.279, 16.004], [8.514, 7.654, 21.867], [8.488, 0.67, 19.745], [0.412, 5.901, 18.371], [4.849, 6.944, 13.17], [0.867, 9.4, 23.884], [2.114, 10.122, 16.583], [1.648, 4.324, 18.966], [0.544, 9.394, 18.352], [4.486, 8.073, 11.55], [4.503, 4.17, 17.784], [4.968, 3.934, 11.981], [0.41, 5.704, 16.383], [9.584, 4.162, 18.192], [5.715, 5.073, 14.784], [2.892, 0.845, 13.806], [0.573, 7.743, 13.864], [7.637, 2.492, 15.816], [6.01, 2.25, 17.419], [6.878, 7.508, 14.703], [0.402, 4.178, 15.101], [2.31, 8.268, 14.461], [8.551, 6.878, 16.177], [4.764, 9.131, 15.856], [4.934, 9.699, 13.019], [9.061, 0.709, 15.698], [6.27, 9.417, 14.605], [3.02, 5.699, 11.732]]}, "structure_after_r2SCAN": {"cell_angstrom": [10.5, 10.5, 29.0], "elements": "O Si O O O O Si O O O Si O O O Si O O Si O Si O Si O O O Si O Si Si O Si Si O O O O Si O O O O O Si O O O O O Si Si Si Si O O O O O O O O Si O O Si Si Si O O Si O Si O Hf O O O Hf Hf Hf O O O Hf Hf O O O Hf Hf O O Hf O O O O Hf O O Hf Hf Hf O O O O O O Hf O Hf O O O O O Hf O Hf Hf O Hf O Hf O O O O O O Hf O Hf O O O O O Hf Hf O O O O Ca Sn O O O O O O Sn O Ca O Sn O Ca O O Ca Sn O", "tags": "10101111011001011011101010001011110111000010000100101010010000010110110022222221112212211212111112211222112221112121212121212121221122121211121111111111111111111111", "positions_angstrom": [[7.414, 5.892, 12.608], [9.276, 6.598, 8.826], [1.228, 10.439, 10.22], [2.996, 5.014, 5.109], [6.938, 2.586, 10.839], [8.05, 10.348, 13.659], [1.612, 6.014, 11.881], [10.092, 2.674, 13.973], [1.563, 6.036, 6.84], [1.265, 7.553, 12.096], [0.179, 0.985, 10.92], [9.256, 2.443, 7.394], [2.486, 1.594, 8.834], [7.52, 3.202, 13.249], [8.118, 1.306, 7.283], [10.017, 0.093, 12.097], [8.424, 8.298, 11.952], [5.619, 5.34, 8.38], [3.62, 0.518, 11.233], [2.767, 0.329, 9.866], [8.063, 2.461, 19.18], [3.418, 9.474, 7.364], [1.031, 2.371, 11.132], [8.483, 7.932, 8.308], [5.513, 1.507, 12.806], [4.455, 5.193, 5.812], [5.246, 6.572, 5.45], [1.819, 4.564, 6.177], [6.288, 2.824, 12.318], [4.248, 5.209, 7.47], [4.25, 0.506, 12.759], [1.383, 3.612, 10.142], [9.18, 4.766, 14.912], [0.91, 5.039, 10.812], [0.328, 7.123, 8.773], [10.146, 8.403, 14.96], [8.618, 3.277, 14.49], [3.027, 3.796, 10.236], [0.644, 3.569, 8.681], [4.739, 2.2, 7.526], [10.146, 8.079, 6.399], [4.772, 8.794, 6.788], [6.605, 6.041, 14.049], [6.522, 4.073, 7.861], [7.016, 1.912, 6.249], [3.622, 9.763, 8.966], [6.17, 6.789, 7.908], [7.577, 10.541, 11.056], [5.922, 2.996, 6.77], [5.887, 7.631, 6.535], [7.811, 1.39, 10.212], [8.675, 8.676, 6.882], [5.941, 7.555, 11.201], [8.685, 10.321, 6.931], [9.42, 1.567, 10.071], [0.257, 4.085, 6.074], [2.465, 3.141, 6.698], [1.317, 5.429, 13.4], [2.119, 8.528, 7.217], [7.323, 1.287, 8.698], [10.026, 3.853, 7.527], [3.101, 0.407, 6.63], [5.366, 3.873, 5.51], [8.549, 9.889, 12.187], [0.922, 7.451, 7.279], [7.532, 7.032, 11.447], [8.42, 6.354, 10.216], [9.201, 5.213, 7.928], [4.188, 4.653, 10.966], [5.248, 5.236, 9.918], [3.167, 1.871, 7.378], [7.318, 8.254, 6.045], [10.637, 2.461, 22.172], [9.282, 9.464, 23.633], [4.032, 5.96, 23.643], [9.282, 5.96, 23.634], [10.65, 5.959, 22.166], [7.981, 4.208, 23.272], [10.65, 9.462, 22.164], [10.593, 5.878, 19.985], [5.31, 9.368, 20.023], [7.595, 7.617, 17.881], [2.735, 7.71, 23.273], [7.987, 7.711, 23.264], [2.773, 1.557, 18.132], [9.224, 0.724, 21.683], [6.832, 2.463, 23.701], [4.509, 4.397, 15.817], [8.852, 7.675, 19.483], [3.974, 4.203, 21.692], [2.452, 7.358, 18.157], [2.728, 0.712, 23.28], [2.744, 3.607, 15.025], [10.291, 9.473, 20.057], [7.981, 5.82, 19.654], [10.213, 7.508, 17.985], [6.503, 9.223, 17.986], [1.58, 2.461, 23.702], [6.503, 4.208, 21.888], [2.968, 1.401, 15.834], [4.15, 0.635, 19.494], [5.398, 5.961, 22.17], [1.254, 4.208, 21.89], [6.842, 5.966, 23.692], [1.02, 2.282, 16.187], [10.573, 2.446, 20.047], [3.986, 7.713, 21.688], [6.502, 0.715, 21.888], [5.386, 2.462, 22.179], [2.811, 9.64, 19.592], [3.85, 7.915, 19.622], [7.747, 9.992, 16.428], [6.843, 9.459, 23.694], [5.48, 0.546, 18.041], [6.513, 7.712, 21.876], [10.282, 0.826, 17.959], [7.981, 0.714, 23.271], [3.758, 6.174, 16.02], [5.397, 9.462, 22.172], [3.599, 8.153, 16.326], [4.024, 2.464, 23.661], [1.005, 2.527, 18.239], [9.225, 4.202, 21.684], [9.025, 4.211, 19.617], [1.591, 5.964, 23.697], [7.874, 9.649, 19.414], [4.031, 9.464, 23.644], [4.941, 2.492, 20.027], [1.254, 0.715, 21.889], [3.973, 0.724, 21.693], [4.168, 4.261, 19.427], [4.85, 8.041, 17.892], [2.729, 4.208, 23.279], [9.274, 2.463, 23.652], [4.756, 6.033, 20.025], [1.264, 7.711, 21.88], [4.714, 2.259, 15.906], [9.237, 7.713, 21.679], [9.131, 0.696, 19.626], [0.991, 5.931, 18.132], [4.98, 6.271, 13.733], [1.59, 9.458, 23.695], [2.477, 9.882, 16.371], [2.284, 4.311, 18.685], [1.124, 9.415, 18.227], [4.466, 7.663, 12.538], [5.094, 4.185, 17.705], [5.068, 3.928, 12.097], [0.864, 5.946, 15.96], [10.242, 4.199, 17.907], [6.45, 4.814, 15.093], [3.159, 0.778, 13.869], [1.14, 7.37, 14.283], [8.135, 2.356, 15.709], [6.561, 2.37, 17.344], [7.251, 7.414, 14.687], [0.768, 4.065, 14.991], [3.039, 8.087, 14.124], [8.926, 6.809, 16.216], [5.215, 9.239, 15.763], [5.052, 9.53, 12.972], [9.637, 0.672, 15.649], [6.843, 9.386, 14.794], [3.334, 6.037, 11.521]]}, "run_times": ["melt and quench of 2 cells with the learned potential PET-MAD, 64 runs (164 atoms): 2,916 to 5,098 s each on 4 vCPUs (AMD EPYC, Intel Xeon).", "r²SCAN relaxation, 128 runs (164 atoms): 119 to 1,020 s each on 16 vCPUs (AMD EPYC, Intel Xeon).", "HSE06 single point, 2 runs (164 atoms): 821 to 843 s each on 16 vCPUs (Intel Xeon)."]}